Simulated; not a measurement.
{"formula": "Al7BN8", "space_group": "Cm", "property": "a dopant's or impurity's charge states, levels and formation energy", "of": {"defect": "S on N's site", "site": ["N", "2a", 0.4203, 0, 0.671]}, "series": ["Guests on N's site in Al7BN8 (Cm)", "S on N's site in different crystals"], "results": {"r²SCAN": {"method": {"name": "r²SCAN supercell at one k-point, searched from several starting structures in PBEsol, corrected for its size, and set against HSE06's band edges, with the energies of the states that are stable or nearly so from a larger supercell of 240 atoms", "program": "VASP 6.6.1 for the supercells and the alignment of the band edges, and our DFT code for the host's permittivities, gap in HSE06 and competing phases, with our own scripts for the search, the relaxations and the size correction", "known_error": "As it's run here, 16 levels of single donors were 0.12 eV from measured ones on average, or 39% of their mean depth. It gave no value for 4 more, which may be the harder ones. The tests of the method as it's run here weren't blind: the calculation, and our rules for which values count, were refined after results on those cases had been seen, though nothing was fitted to them. With earlier builds and no larger supercell, a blind test missed our pass mark on 20 donors, whose depths were 0.15 eV from measured ones on average (75% of the mean depth). Formation energies were checked only for 8 interstitial 3d metals in Si, and were 0.43 eV (16%) from measured ones on average, and mostly too low.", "formation_energies": "They are VASP's, all lowered by 0.16 eV, which is our DFT code's difference from it on single points at a charge of +1, each with its own elements. That is because VASP's PAW files here are lighter."}, "values": {"host_band_gap_in_HSE06_eV": 5.08, "stable_charges": null, "transition_levels": [{"charges": "+1/0", "above_valence_band_eV": null, "below_conduction_band_eV": null}], "formation_energy_with_fermi_level_at_valence_band_top_eV": {"+1": -1.64, "0": null}, "formation_energy_with_fermi_level_in_mid_gap_eV": 0.9, "growth_for_these_energies": {"favours_the_defect": "most", "chemical_potentials_from_elements_at_0_K_eV": {"S": -1.68, "N": -2.66}, "in_equilibrium_with": ["the phases into which the crystal would decompose, in its place", "solid B₆S from our own calculations", "solid Al₂S₃ from the Materials Project", "solid BN from the Materials Project", "solid AlN from the Materials Project"]}}, "bader_charges": {"method": "Bader's partition of r²SCAN's density in our DFT code, on VASP's structures and spins, in units of e. They are usually much smaller than formal charges.", "doubt": "For this defect, or for many in silicon, our DFT code warned of the partition, or left some electrons in basins without a nucleus. So all these charges may be far off.", "by_the_cell's_charge": {"+1": {"guest": -1.64, "atom_that_it_replaces": -2.43, "nearest_neighbours": [{"element": "Al", "count": 3, "mean_charge": 2.49, "in_the_perfect_crystal": 2.5}, {"element": "B", "count": 1, "mean_charge": 2.13, "in_the_perfect_crystal": 2.16}]}, "−1": {"guest": -1.73, "atom_that_it_replaces": -2.43, "nearest_neighbours": [{"element": "Al", "count": 3, "mean_charge": 2.47, "in_the_perfect_crystal": 2.5}, {"element": "B", "count": 1, "mean_charge": 2.12, "in_the_perfect_crystal": 2.16}]}}}, "second_code": {"method": "Our DFT code repeated the stable states in r²SCAN as single points on VASP's structures and spins, with its own PAW files and its own energies of the elements. It then searched each for a lower electronic state, with the spin free and the atoms held. The structures, the band edges, any change in a larger supercell and any hydrogen-like estimate are taken from the first calculation, so those aren't checked.", "formation_energy_from_the_elements_in_mid_gap": {"VASP_eV": 2.05, "dft_eV": 1.89, "difference_as_percent": -7.9}, "search_by_charge": {"+1": "It found no state more than 0.05 eV lower.", "−1": "It found no state more than 0.05 eV lower."}}}, "HSE06": {"method": {"name": "HSE06 supercell at one k-point, with the atoms relaxed from where r²SCAN left them after a search in PBEsol, and corrected for its size, with r²SCAN's changes of energy in a larger supercell of 240 atoms", "program": "Our DFT code, after the semilocal runs in VASP 6.6.1, with our own scripts for the search, the relaxations and the size correction", "known_error": "As it's run here, 19 levels of single donors were 0.10 eV from measured ones on average, or 32% of their mean depth. It gave no value for 1 more, which may be the harder ones. The tests of the method as it's run here weren't blind: the calculation, and our rules for which values count, were refined after results on those cases had been seen, though nothing was fitted to them. With an earlier build of VASP, no larger supercell and the atoms held, a blind test missed our pass mark on 20 donors, whose depths were 0.13 eV from measured ones on average (59% of the mean depth)."}, "values": {"host_band_gap_eV": 5.04, "stable_charges": null, "transition_levels": [{"charges": "+1/-1", "above_valence_band_eV": null, "below_conduction_band_eV": null}]}}, "DD-RSH-CAM": {"method": {"name": "DD-RSH-CAM supercell at one k-point, with the atoms relaxed from where r²SCAN left them after a search in PBEsol, and corrected for its size, with r²SCAN's changes of energy in a larger supercell of 240 atoms", "program": "Our DFT code, after the semilocal runs in VASP 6.6.1, with our own scripts for the search, the relaxations and the size correction", "known_error": "As it's run here, 20 levels of single donors were 0.15 eV from measured ones on average, or 50% of their mean depth, and mostly too deep. The tests of the method as it's run here weren't blind: the calculation, and our rules for which values count, were refined after results on those cases had been seen, though nothing was fitted to them. With an earlier build of VASP, no larger supercell and the atoms held, a blind test missed our pass mark on 17 donors, whose depths were 0.19 eV from measured ones on average (79% of the mean depth)."}, "values": {"host_band_gap_eV": 5.89, "stable_charges": null, "transition_levels": [{"charges": "+1/-1", "above_valence_band_eV": null, "below_conduction_band_eV": null}]}}}, "agreement": "No functional gave this defect settled charges or levels, so there are none to compare.", "formation_energy_from_the_elements_in_mid_gap": {"about": "The guest comes from its element at 0 K, and any atom that it replaces returns to its own, so no compound limits their chemical potentials. The Fermi level is in the middle of HSE06's gap, and each method has its own lowest charge there. The elements have r²SCAN's structures and magnetic orders in each method, but for weak moments and moves worth under 0.05 eV, and any change that r²SCAN found in a larger supercell is added in each. Unless it's noted otherwise, the r²SCAN and rev-vdW-DF2 values are VASP's, shifted by our DFT code's difference from it on single points in r²SCAN. The HSE06 value comes from the same code and supercells as its levels, with no dispersion forces. The rev-vdW-DF2 value comes from single points in VASP on r²SCAN's structures and spins, at each charge within 0.5 eV of the lowest in r²SCAN. HSE06's and rev-vdW-DF2's formation energies haven't been checked against measurements.", "r²SCAN": {"program": "VASP, shifted towards our DFT code", "charge": 1, "energy_eV": 1.89}, "HSE06": {"program": "our DFT code", "charge": 1, "energy_eV": 1.7, "by_charge_with_fermi_level_at_valence_band_top_eV": {"+1": -0.83}}, "rev-vdW-DF2": {"program": "VASP, shifted towards our DFT code", "charge": 1, "energy_eV": 2.02}, "agreement": {"on_the_sign": "they agree", "spread_eV": 0.32, "spread_as_percent_of_the_mean_size": 17}}, "explaining_quantities": {"about": "These are for the first supercell, and the charges that came out stable, except those whose energy is only an estimate. Each functional relaxes from the last one's structure, and stops once it's predicted to gain under 8 meV more (16 in r²SCAN, after its first step), so distances may be a few hundredths of an Å off its own minimum, or still the last one's. One k-point can split bonds that should be equal, by as much as 6% for a soft centre in a narrow gap, and so a splitting of that size doesn't show a real distortion. A guest's move off its site may be false too. Orbitals are Kohn–Sham ones at the supercell's one k-point, which misses the band edges, and count from that functional's own valence-band top with no correction for the cell's charge, so they aren't transition levels. The nearest atoms needn't all be bonded.", "host_band_edges_on_r²SCAN's_structure_with_the_mean_potentials_aligned": {"r²SCAN": {"valence_band_top_eV": 0.0, "conduction_band_bottom_eV": 4.35}, "HSE06": {"valence_band_top_eV": -0.65, "conduction_band_bottom_eV": 4.43}}, "host_static_permittivity_in_r²SCAN_principal_values": [8.9, 9.5, 9.6], "r²SCAN": {"moments_and_shares": "within VASP's atomic spheres", "nearest_atoms_of_the_replaced_atom_Å": {"B": [1.63], "Al": [1.89, 1.91, 1.91]}, "by_charge": {"+1": {"is_settled": false, "nearest_atoms_Å": {"B": [2.01], "Al": [2.17, 2.19, 2.19]}, "guest_off_its_site_Å": 0.06, "largest_move_of_a_host_atom_Å": 0.33, "the_cell's_moment_μB": 0, "highest_filled_orbital": {"eV": -0.18, "percent_on_the_guest": 3}, "lowest_empty_orbital": {"eV": 4.8, "percent_on_the_guest": 1}}, "-1": {"is_settled": false, "nearest_atoms_Å": {"B": [1.98], "Al": [2.18, 2.19, 2.19]}, "guest_off_its_site_Å": 0.02, "largest_move_of_a_host_atom_Å": 0.37, "the_cell's_moment_μB": 0, "highest_filled_orbital": {"eV": 2.94, "percent_on_the_guest": 3}, "lowest_empty_orbital": {"eV": 4.85, "percent_on_the_guest": 4}}}}, "HSE06": {"moments_and_shares": "Hirshfeld's and Voronoi's, in our DFT code", "nearest_atoms_of_the_replaced_atom_Å": {"B": [1.63], "Al": [1.89, 1.91, 1.91]}, "by_charge": {"+1": {"is_settled": false, "nearest_atoms_Å": {"B": [2.01], "Al": [2.19, 2.21, 2.21]}, "guest_off_its_site_Å": 0.05, "largest_move_of_a_host_atom_Å": 0.33, "the_cell's_moment_μB": 0, "highest_filled_orbital": {"eV": -0.18, "percent_on_the_guest": 4}, "lowest_empty_orbital": {"eV": 5.51, "percent_on_the_guest": 2}}, "-1": {"is_settled": false, "nearest_atoms_Å": {"B": [1.98], "Al": [2.19, 2.21, 2.21]}, "guest_off_its_site_Å": 0.02, "largest_move_of_a_host_atom_Å": 0.37, "the_cell's_moment_μB": 0, "highest_filled_orbital": {"eV": 3.14, "percent_on_the_guest": 3}, "lowest_empty_orbital": {"eV": 5.6, "percent_on_the_guest": 7}}}}, "DD-RSH-CAM": {"moments_and_shares": "Hirshfeld's and Voronoi's, in our DFT code", "nearest_atoms_of_the_replaced_atom_Å": {"B": [1.63], "Al": [1.89, 1.91, 1.91]}, "by_charge": {"+1": {"is_settled": false, "nearest_atoms_Å": {"B": [2.02], "Al": [2.19, 2.21, 2.21]}, "guest_off_its_site_Å": 0.05, "largest_move_of_a_host_atom_Å": 0.34, "the_cell's_moment_μB": 0, "highest_filled_orbital": {"eV": -0.19, "percent_on_the_guest": 5}, "lowest_empty_orbital": {"eV": 6.42, "percent_on_the_guest": 1}}, "-1": {"is_settled": false, "nearest_atoms_Å": {"B": [1.98], "Al": [2.19, 2.21, 2.21]}, "guest_off_its_site_Å": 0.02, "largest_move_of_a_host_atom_Å": 0.37, "the_cell's_moment_μB": 0, "highest_filled_orbital": {"eV": 3.38, "percent_on_the_guest": 3}, "lowest_empty_orbital": {"eV": 6.53, "percent_on_the_guest": 6}}}}}, "structure": {"host": {"relaxed_in": "r²SCAN", "relaxed_by": "our DFT code", "cell": {"a": 9.766, "b": 6.092, "c": 7.183, "beta": 132.7}, "sites": [["Al", "2a", 0, 0, 0], ["Al", "2a", 0.0951, 0, 0.6771], ["Al", "2a", 0.5158, 0, 0.004], ["Al", "4b", 0.2637, 0.2519, 0.5113], ["Al", "4b", 0.3422, 0.2447, 0.1726], ["B", "2a", 0.5887, 0, 0.6741], ["N", "2a", 0.3234, 0, 0.0039], ["N", "2a", 0.4203, 0, 0.671], ["N", "2a", 0.7938, 0, 0.9766], ["N", "2a", 0.9055, 0, 0.6749], ["N", "4b", 0.0727, 0.2707, 0.5221], ["N", "4b", 0.1504, 0.2458, 0.1743]], "starting_structure": "an ordered model of a disordered alloy, made by putting other elements into a structure from the Materials Project or the Crystallography Open Database and relaxing it with the learned potential PET-OMat"}, "defect_in_r²SCAN": {"supercell_vectors_Å": [[9.766, 0.0, 0.005], [4.883, -9.137, 0.003], [-0.018, 0.0, -10.558]], "the_16_nearest_atoms_from_the_guest_by_charge_Å": {"+1, not settled": [["B", 2.01, 0.0, 0.03], ["Al", -0.78, 0.0, 2.03], ["Al", -0.85, 1.77, -0.96], ["Al", -0.85, -1.77, -0.96], ["N", 2.29, 0.0, 1.62], ["N", 2.35, 1.39, -0.76], ["N", 2.35, -1.39, -0.76], ["N", -0.16, 1.53, -2.64], ["N", -0.16, -1.53, -2.64], ["N", -0.11, 3.09, 0.03], ["N", -0.11, -3.09, 0.03], ["Al", -3.13, 0.0, 0.05], ["N", -0.15, 1.56, 2.71], ["N", -0.15, -1.57, 2.71], ["N", -2.58, 0.0, 1.81], ["N", -2.69, 1.68, -0.8]], "-1, not settled": [["B", 1.98, 0.0, 0.03], ["Al", -0.85, 0.0, 2.01], ["Al", -1.0, 1.69, -0.98], ["Al", -1.0, -1.69, -0.98], ["N", 2.26, 0.0, 1.64], ["N", 2.31, 1.38, -0.76], ["N", 2.31, -1.39, -0.76], ["N", -0.21, 3.04, 0.01], ["N", -0.21, -3.04, 0.01], ["N", -0.2, -1.54, -2.64], ["N", -0.2, 1.54, -2.64], ["Al", -3.11, 0.0, -0.17], ["N", -0.22, -1.56, 2.71], ["N", -0.21, 1.55, 2.71], ["N", -2.65, 0.0, 1.72], ["Al", 1.65, 2.99, 0.04]]}}}, "notes": {"on all the methods": ["Charges from +1 to −1 were calculated, in a supercell of 96 atoms whose images lie 9.8 Å apart. There, at one mean-value k-point, away from Γ, VASP relaxed 79 defect structures with PBEsol, and then, with r²SCAN, the best at each charge that the defect held. A relaxation stops, often at its first step in the second functional, once it is predicted to gain under 4 meV more in the first or 8 meV in the second (16 after its first step), and that gain is counted. One that runs out of steps may have up to 50 meV left. The size correction (after Kumagai and Oba) uses a static permittivity of 8.9 to 9.6 by axis. Of the structures in PBEsol, 28 began from random distortions on the reported site, at charges of +1, 0 and −1. Where PBEsol left other forms near the best there, the lowest few were relaxed in r²SCAN too. That stage found no clearly lower state that is counted. Each of three sites of N had its own search through the charges. The numbers here are for the site N2, on which the defect costs least in PBEsol at a charge of +1. Of the six sites that N has, only three were calculated.", "The levels on the other sites are only for information, and are from r²SCAN's energies in the first supercell, counted from HSE06's valence-band top. On N6 it costs 0.97 eV more in mid-gap, and has (+1/−1) unsettled at 4.50 eV. On N4 it costs 1.63 eV more in mid-gap, and has (+1/−1) unsettled at 4.22 eV; (−1/−2) at 4.86 eV; (−2/−3) at 5.03 eV. So a lower state on another site may have been missed.", "Only the nearest neighbours are listed, so longer bonds may be left out.", "An element's sites are numbered in the order in which the structure lists them.", "Every value leaves out spin–orbit coupling, which in r²SCAN hardly changes the host's gap.", "The host was relaxed with its symmetry kept. On a coarser k-mesh that both codes took, VASP's gap with the supercell's PAW files differs from our DFT code's in HSE06 by −0.005 eV (−0.1%), and in DD-RSH-CAM by −0.019 eV (−0.3%).", "DD-RSH-CAM's share of exact exchange comes from the electronic permittivity in r²SCAN, and wasn't made self-consistent. Fitted to the screening in the random-phase approximation on r²SCAN's bands, its inverse range is 1.45 Å⁻¹.", "The search can still miss a lower structure. In 91 settled defects of a random sample, twelve further random starting structures at each charge that they held lowered the least energy at some Fermi level by over 0.1 eV in 11, in r²SCAN's first supercell. The median of those falls was 0.4 eV (17% of the gap), and the largest 1.9 eV. Counting unstable charges too, 27 of 424 states fell by over 0.1 eV. This record's values include no such further random structures.", "To scale any error here, 0.1 eV is 2% of this crystal's gap in HSE06. The tests and other runs of ours that the methods' notes cite mostly used earlier builds of the programs."], "on r²SCAN": ["Aligned by the mean electrostatic potential, HSE06's valence-band top lies 0.65 eV below r²SCAN's, and its conduction-band bottom 0.08 eV above r²SCAN's, whose gap is 4.35 eV with the supercell's settings. Unless it is said below, a deep level stays put while those edges move, so its depth changes by that edge's shift.", "With r²SCAN, VASP also relaxed the states that are stable or nearly so in a larger supercell, of 240 atoms whose images lie 14.4 Å apart, and corrected them likewise. That changed their energies by −0.04 eV at +1 and +0.06 eV at −1. The results include those changes, while the structures are the first cell's. Any other charge takes the change of the nearest one that was repeated. Counting from the valence-band top, the first cell alone gave (+1/−1) unsettled at 4.54 eV.", "The level (+1/0) isn't settled: at a charge of 0, the search for a trapped electron found, as its lowest, one that has at most a quarter of its orbital on any one atom, and whose depth this method can't give.", "At a charge of +1, it has 1 B at 2.01 Å and 3 Al at 2.18 Å, where N had 1 B at 1.63 Å and 3 Al at 1.90 Å. At a charge of −1, it has 1 B at 1.98 Å and 3 Al at 2.19 Å, where N had 1 B at 1.63 Å and 3 Al at 1.90 Å.", "These energies put the crystal 135 meV per atom above its competing phases of other formulas, so it is taken as level with them, which narrows the chemical potentials' range or fixes them.", "These further numbers aren't settled. A state at a charge of 0 isn't counted, since a carrier might trap itself more deeply. If it is counted, then by r²SCAN's own states, at +1, 0 and −1, the metastable (+1/0) lies 0.46 eV below the conduction-band bottom. At a charge of 0 the search for a trapped electron found one that is bound by 0.81 eV, but only 15% of it lies on its leading atom. The distortion that traps the electron costs 1.34 eV, so that its light would peak at 2.93 eV.", "At a charge of −1, but for the move of the conduction-band bottom to HSE06's, electrons are bound hardly more deeply than in the perfect crystal, if at all, and may lie on the host. So that charge isn't counted. Whether a charge more negative than 0 is stable isn't known, since that turns on an energy that this method can't give.", "These numbers aren't settled, and are only for information. The charges that came out stable are +1 and −1. With the Fermi level at the valence-band top, the formation energy came out at 3.38 eV or less at a charge of 0 and 7.54 eV at −1. A bound isn't a run's energy, but that of the next charge with a weakly bound carrier added. Counted from the valence-band top, the runs put the level (+1/−1) at 4.59 eV.", "N₂ is taken as no richer than at 1000 K and 1 bar, and all else is at 0 K. With the Fermi level less than 1.64 eV above the valence-band top its energy is below zero, so it would form until it had pushed the Fermi level back. No growth is in equilibrium with so unstable a crystal. ", "The supercell's shape and volume were held, and the strain around this S reaches its images, so the formation energies may be too high or too low.", "HSE06 often makes so wide a gap too narrow, by a few tenths of an eV or, in the widest, by over 2 eV, so levels may lie further from one edge or both than is given, and one just inside the true gap may be missed. The edges' error also passes into the formation energies of charged states, and of those with a shallow or localised carrier.", "The chemical potentials rest on energies at 0 K in r²SCAN, by our DFT code, of the elements, the host and any competing phases, each relaxed within its symmetry and searched for lower magnetic states in small cells. Those phases were picked from lists of known and predicted crystals by earlier calculations and learned potentials' estimates, so one may have been missed. Unmeasured cells that seem to be only the host with a little of the guest weren't counted.", "The potentials depend on a compound of which our lists have no measured structure. If it isn't really so stable, the defect would usually cost less."], "on HSE06": ["Our DFT code then relaxed the perfect cell and three of the defect's structures in HSE06, on the same lattice. The perfect cell's atoms moved by up to 0.01 Å, which gained 0.01 eV, and the defect's structures were given the same moves beforehand. The valence-band top and the gap of 5.04 eV are HSE06's by our DFT code for the crystal's own cell, whose atoms were relaxed likewise, but on a k-mesh and with its symmetry kept. That narrowed the gap by 0.04 eV.", "The study in r²SCAN has these doubts. At a charge of −1, but for the move of the conduction-band bottom to HSE06's, electrons are bound hardly more deeply than in the perfect crystal, if at all, and may lie on the host. So that charge isn't counted. Whether a charge more negative than 0 is stable isn't known, since that turns on an energy that this method can't give. The hybrid started only from its structures, so a level beside a charge of −1 isn't settled here either.", "At each structure's end our DFT code searched for a lower electronic state, with the net spin free. The atoms were held in that search, so it can miss a state that is lower only once they have moved. For the states that count it found none more than 0.03 eV lower.", "With r²SCAN, VASP also relaxed the states that are stable or nearly so in a larger supercell, of 240 atoms whose images lie 14.4 Å apart, and corrected them likewise. That changed their energies by −0.04 eV at +1 and +0.06 eV at −1. HSE06 wasn't run in that cell, and its energies at those charges are given the same changes. Any other charge takes the change of the nearest one that was repeated.", "As the Fermi level rises through the gap, the defect's charge seems to go from +1 to −1. (+1/−1) isn't settled: at a charge of 0, the search for a trapped electron found, as its lowest, one that has at most a quarter of its orbital on any one atom, and whose depth this method can't give. Whatever that state's energy, the charges +1 and −1 cross 4.45 eV above the valence-band top and 0.59 eV below the conduction-band bottom, so the donor level is at least that deep. The charge of −1 may not be stable at all, since the state at a charge of 0 may lie lower.", "Counting from the valence-band top, the study from r²SCAN's energies, in HSE06's gap of 5.08 eV on r²SCAN's structure, has (+1/−1) unsettled at 4.59 eV. Not all of that study's levels are settled.", "At a charge of +1, it has 1 B at 2.01 Å and 3 Al at 2.20 Å, where N had 1 B at 1.63 Å and 3 Al at 1.90 Å. At a charge of −1, it has 1 B at 1.98 Å and 3 Al at 2.20 Å, where N had 1 B at 1.63 Å and 3 Al at 1.90 Å.", "The defect's own relaxation in HSE06 gained 0.01 eV at +1 and 0.02 eV at −1.", "These further numbers aren't settled. A state at a charge of 0 isn't counted, since a carrier is held only weakly or loosely, and a distortion that wasn't calculated might trap it. If it is counted, then by HSE06's own states, at +1, 0 and −1, the metastable (+1/0) lies 0.51 eV below the conduction-band bottom, and the uncounted state at a charge of 0 misses being stable by 0.08 eV.", "HSE06 often makes so wide a gap too narrow, by a few tenths of an eV or, in the widest, by over 2 eV, so levels may lie further from one edge or both than is given, and one just inside the true gap may be missed."], "on DD-RSH-CAM": ["Our DFT code then relaxed the perfect cell and three of the defect's structures in DD-RSH-CAM, on the same lattice. The perfect cell's atoms hardly moved. The valence-band top and the gap of 5.89 eV are DD-RSH-CAM's by our DFT code for the crystal's own cell, whose atoms were relaxed likewise, but on a k-mesh and with its symmetry kept. That hardly changed the gap. DD-RSH-CAM's share of exact exchange falls from 100% at short range to 23% at long range, which is the inverse of the crystal's electronic permittivity, and is half way between at 0.3 Å.", "The study in r²SCAN has these doubts. At a charge of −1, but for the move of the conduction-band bottom to HSE06's, electrons are bound hardly more deeply than in the perfect crystal, if at all, and may lie on the host. So that charge isn't counted. Whether a charge more negative than 0 is stable isn't known, since that turns on an energy that this method can't give. The hybrid started only from its structures, so a level beside a charge of −1 isn't settled here either.", "At each structure's end our DFT code searched for a lower electronic state, with the net spin free. The atoms were held in that search, so it can miss a state that is lower only once they have moved. For the states that count it found none more than 0.03 eV lower.", "With r²SCAN, VASP also relaxed the states that are stable or nearly so in a larger supercell, of 240 atoms whose images lie 14.4 Å apart, and corrected them likewise. That changed their energies by −0.04 eV at +1 and +0.06 eV at −1. DD-RSH-CAM wasn't run in that cell, and its energies at those charges are given the same changes. Any other charge takes the change of the nearest one that was repeated.", "As the Fermi level rises through the gap, the defect's charge seems to go from +1 to −1. (+1/−1) isn't settled: at a charge of 0, the search for a trapped electron found, as its lowest, one that has at most a quarter of its orbital on any one atom, and whose depth this method can't give. Whatever that state's energy, the charges +1 and −1 cross 5.06 eV above the valence-band top and 0.84 eV below the conduction-band bottom, so the donor level is at least that deep. The charge of −1 may not be stable at all, since the state at a charge of 0 may lie lower.", "Counting from the valence-band top, the study from r²SCAN's energies, in HSE06's gap of 5.1 eV, has (+1/−1) unsettled at 4.59 eV. Not all of that study's levels are settled.", "At a charge of +1, it has 1 B at 2.02 Å and 3 Al at 2.20 Å, where N had 1 B at 1.63 Å and 3 Al at 1.90 Å. At a charge of −1, it has 1 B at 1.98 Å and 3 Al at 2.21 Å, where N had 1 B at 1.63 Å and 3 Al at 1.90 Å.", "The defect's own relaxation in DD-RSH-CAM gained 0.02 eV at +1 and 0.03 eV at −1.", "These further numbers aren't settled. A state at a charge of 0 isn't counted, since a carrier is held only weakly or loosely, and a distortion that wasn't calculated might trap it. If it is counted, then by DD-RSH-CAM's own states, at +1, 0 and −1, the metastable (+1/0) lies 0.76 eV below the conduction-band bottom, and the uncounted state at a charge of 0 misses being stable by 0.07 eV."]}, "run_times": ["HSE06 single point, with a search for lower states, in our DFT code (96 atoms): 156 s on 8 vCPUs (AMD EPYC).", "HSE06 relaxation, with a search for lower states, in our DFT code, 4 runs (96 atoms): 151 to 1,324 s each on 8 vCPUs (AMD EPYC, Intel Xeon).", "HSE06 band edges of the host in our DFT code (16 atoms): 18 s on 16 vCPUs (AMD EPYC).", "HSE06 relaxation of the host's own cell in our DFT code (16 atoms): 50 s on 8 vCPUs (AMD EPYC).", "HSE06 band edges of the host in our DFT code (16 atoms): 128 s on 8 vCPUs (Intel Xeon).", "DD-RSH-CAM single point, with a search for lower states, in our DFT code (96 atoms): 243 s on 8 vCPUs (AMD EPYC).", "DD-RSH-CAM relaxation, with a search for lower states, in our DFT code, 4 runs (96 atoms): 151 to 2,433 s each on 8 vCPUs (AMD EPYC, Intel Xeon).", "DD-RSH-CAM band edges of the host in our DFT code (16 atoms): 27 s on 16 vCPUs (AMD EPYC).", "DD-RSH-CAM relaxation of the host's own cell in our DFT code (16 atoms): 93 s on 8 vCPUs (AMD EPYC).", "DD-RSH-CAM band edges of the host in our DFT code (16 atoms): 83 s on 8 vCPUs (AMD EPYC).", "HSE06 single point of a reference in our DFT code, 2 runs (2 to 32 atoms): 8 to 83 s each on 8 vCPUs (AMD EPYC).", "r²SCAN single point, with a search for lower states, in our DFT code, 3 runs (96 atoms): 30 to 82 s each on 8 vCPUs (AMD EPYC, Intel Xeon).", "r²SCAN single point of a reference in our DFT code, 2 runs (2 to 32 atoms): 3 to 6 s each on 8 vCPUs (AMD EPYC)."]}